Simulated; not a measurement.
{"formula": "UPuO4", "space_group": "R-3m", "property": "magnetic ground state among collinear orders", "method": {"name": "r²SCAN+U (U = 1 eV on uranium and 1 eV on Pu)", "program": "dft", "known_error": "Our tests don't give its error for the magnetic order of a compound of Np or Pu, and it can choose the wrong order, or give one to a crystal that really has none."}, "notes": ["The moments are spins alone, and a site's is that within a sphere whose radius is about 0.4 of its atom's shortest bond.", "A label such as O1 counts that element's sites, in the structure's order.", "The values with spin–orbit coupling rest on a further run, with no atom moved and the spins started along c. All the others leave it out. A small change in an actinide's spin doesn't show that the coupling matters little.", "The moments on uranium and plutonium are the spins alone, without the orbital moment, which opposes the spin and is usually as large or larger. The real moments on uranium and plutonium, and their order, may be quite different, or they may vanish. With five 5f electrons plutonium's real moment is about 1 μB at most, and with six it is zero, so a larger spin here doesn't mean a larger real moment.", "The ground state's two gaps alone don't show whether spin–orbit coupling has inverted the bands.", "In our tests on UO₂, CeO₂ and CeF₃, the gap in r²SCAN+U was about 1 to 3 eV too narrow (against the measured gaps in Chen and Kaltsoyannis, J. Phys. Chem. C 126, 11426, 2022; Lukens et al., Chemical Science, 2023; and Itoh et al., Journal of Luminescence, 2009).", "With spin–orbit coupling a gap in r²SCAN+U is usually too narrow, unless the bands are inverted, so it needn't be nearer the real one than the gap without."], "caution": "Some of these results are doubtful; see the notes after them.", "values": {"magnetic_order": "ferromagnetic", "kind_of_order_is_decided_in_this_method": false, "net_moment_μB_per_formula_unit": 6.0, "magnetisation_T": 0.87, "site_moments_μB": {"U": 1.04, "Pu": 4.37, "O1": -0.07, "O2": -0.03}, "with_spin_orbit": {"sizes_of_spin_moments_μB": {"U": 0.98, "Pu": 4.19}, "net_spin_moment_μB_per_formula_unit": 5.77}, "without_it_on_the_same_k_points": {"sizes_of_spin_moments_μB": {"U": 1.04, "Pu": 4.37}, "net_spin_moment_μB_per_formula_unit": 6.0}, "list_of_orders": [{"order": "parallel spins", "energy_meV_per_magnetic_atom": 0}, {"order": "spins opposed in none of the Pu–U pairs at 3.78 Å, half at 3.82 Å and 2/3 of the U–U pairs at 6.53 Å", "energy_meV_per_magnetic_atom": 4.7}, {"order": "spins opposed in 1/4 of the Pu–U pairs at 3.78 Å, 1/4 at 3.82 Å and 1/6 of the U–U pairs at 6.53 Å", "energy_meV_per_magnetic_atom": 10.2}, {"order": "spins opposed in all of the Pu–U pairs at 3.78 Å, none at 3.82 Å and 2/3 of the U–U pairs at 6.53 Å", "energy_meV_per_magnetic_atom": 22}, {"order": "Pu opposed to U (spins opposed in all of the Pu–U pairs at 3.78 Å, all at 3.82 Å and none of the U–U pairs at 6.53 Å) (0.8 μB on U)", "energy_meV_per_magnetic_atom": 43}]}, "structure": {"cell": {"a": 3.903, "c": 18.386}, "sites": [["U", "3a", 0, 0, 0], ["Pu", "3b", 0, 0, 0.5], ["O", "6c", 0, 0, 0.1175], ["O", "6c", 0, 0, 0.3676]], "relaxed_in": "r²SCAN+U (U = 1 eV on uranium and 1 eV on Pu)", "starting_structure": "a calculated one from the Alexandria database"}, "ground_state": {"method": "r²SCAN+U", "program": "dft", "energy_above_hull_meV_per_atom": 6}, "notes_on_the_results": {"notes": ["A like structure relaxes to a lower minimum, which may have another magnetic order, so the kind of order isn't decided.", "By their coarse meshes of k-points, the list's energies can be several meV off.", "The crystal lies 6 meV per atom above another structure of this formula, one from Alexandria in space group R-3m, which starts out like this one and relaxes to a lower minimum.", "This is the lowest state found from 12 collinear starts. The list's distances and energies, per U or Pu atom, are from rougher runs with fewer k-points, on the structure relaxed from parallel spins. With the two compared states relaxed and with the full k-points, the best other state lies 3.1 meV per U or Pu atom higher. The list leaves out further states, from +16.0 up.", "An order of the f orbitals strains the crystal by up to 1.3% and shifts atoms by up to 0.02 Å, which is averaged out in the structure that is given. Before that averaging, U has 8 O (2 at 2.16, 2 at 2.30 and 4 at 2.36 Å).", "The electrons with a U may settle in several states, and this is the lowest that a search found in this cell. The orbitals with a U have less symmetry than the starting structure, and the atoms were free to follow. An order of f orbitals can distort a crystal far more here than it really does."]}}